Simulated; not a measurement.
{"formula": "Y4CoBi", "space_group": "C2/c", "property": "relaxed structure and formation energy", "method": {"name": "r²SCAN", "program": "our DFT code", "known_error": "On magnetic metals in our tests, it missed measured formation enthalpies by 0.08 eV per atom and volumes by 2% on average. Its competing phases and elements may have used any of our builds. Put on one zero, their energies agreed within 0.13 meV per atom in nine of ten, but about one magnetic run in fifty ended in another state."}, "notes": ["A learned potential took the relaxation's first steps, and DFT finished it. No distortion of lower symmetry was looked for, except any that an order of spins or orbitals brings, so the crystal may be unstable against one.", "The values with spin–orbit coupling rest on a further run, with no atom moved and the spins started along c. All the others leave it out. In our tests on six compounds, our DFT code and VASP differed by 0.01 eV per atom on average in the coupling's effect on the formation energy.", "The hull is built from a list of measured and predicted phases of these elements, in the same method. Most of those were relaxed by a learned potential and then loosely by DFT, which in a few left the potential's cell as it was.", "In our tests the cohesive energies of 22 transition metals missed by 0.4 eV per atom on average, and a compound carries its elements' errors in proportion.", "Without spin–orbit coupling, which lowers free atoms of Tl, Pb, Bi and Po, the cohesive energy is too high.", "The states at the Fermi level are averaged over about 0.1 eV.", "A label such as Y1 counts that element's sites, in the structure's order.", "The formation energy is relative to hcp Y (ferromagnetic in r²SCAN, unlike the real metal; the moments lower that metal by about 40 meV per Y atom), ferromagnetic fcc Co (lower in r²SCAN than its usual form) and rhombohedral Bi.", "Our list of phases has no other structure of this formula, so none was compared.", "r²SCAN puts the magnetic metals Cr, Fe and Co too low in energy beside many of their compounds, so one that has been made can seem unstable, most of all where that element is among its competing phases. In our tests, the formation energies of CoSb, Co₂P, Zr₂Co, HfCo₂, FeGe, FeSi and Cr₃Si lay about 0.1 to 0.2 eV per atom above measured ones, but those of Pt's alloys with Cr or Fe (CrPt₃, FePt, FePt₃ and Fe₃Pt) lay about as far below.", "r²SCAN can give a metal moments that are too large, or that the real one lacks, and can choose the wrong order."], "values": {"formation_energy_eV_per_atom": -0.378, "energy_above_hull_meV_per_atom": 67, "cohesive_energy_eV_per_atom": 4.29, "band_gap_eV": 0.0, "states_at_fermi_level_per_eV_per_atom": 0.41, "unenhanced_sommerfeld_coefficient_mJ_per_K2_per_mol_of_atoms": 0.97, "density_g_per_cm3": 6.17, "volume_Å3_per_atom": 27.96, "magnetic_order": "ferrimagnetic", "kind_of_order_is_decided_in_this_method": true, "net_moment_μB_per_formula_unit": 0.01, "formation_energy_with_spin_orbit_eV_per_atom": -0.365, "band_gap_with_spin_orbit_eV": 0.0, "states_at_fermi_level_with_spin_orbit_per_eV_per_atom": 0.42, "dimensions_of_bonding": 3, "is_polar": false, "nearest_neighbours_Å": {"Y–Co": 2.84, "Y–Bi": 3.22}, "neighbours": {"Y1": "2 Co at 2.87 and 2.89 Å (65° apart), 2 Bi at 3.25 and 3.27 Å and 7 Y at 3.36 to 3.69 Å", "Y2": "2 Co at 2.84 and 2.90 Å (65° apart), 3 Bi (1 at 3.22, 1 at 3.48 and 1 at 3.86 Å) and 8 Y at 3.36 to 3.81 Å", "Co": "8 Y at 2.84 to 2.90 Å and 2 Co at 3.09 Å", "Bi": "10 Y at 3.22 to 3.86 Å"}, "lowest_mixture_of_other_formulas": [{"formula": "Y5CoBi2", "space_group": "Pnma", "share_of_atoms": 0.593, "formation_energy_eV_per_atom": -0.633, "structure_is_by_analogy": true}, {"formula": "Y12Co5Bi", "space_group": "Immm", "share_of_atoms": 0.333, "formation_energy_eV_per_atom": -0.211, "structure_is_from": "the Materials Project"}, {"formula": "Y", "share_of_atoms": 0.074}], "energy_above_that_mixture_meV_per_atom": 67}, "structure": {"cell": {"a": 8.907, "b": 13.364, "c": 6.185, "beta": 114.28}, "sites": [["Y", "8f", 0.1081, 0.17, 0.0671], ["Y", "8f", 0.2265, 0.4283, 0.3482], ["Co", "4e", 0, 0, 0.25], ["Bi", "4e", 0, 0.6251, 0.25]], "relaxed_in": "r²SCAN", "before_relaxation": {"source": "a calculated one from the Alexandria database", "space_group": "C2/c", "cell": {"a": 8.935, "b": 13.24, "c": 6.072, "beta": 111.8}, "sites": [["Y", "8f", 0.1074, 0.1635, 0.061], ["Y", "8f", 0.2205, 0.4243, 0.3608], ["Co", "4e", 0, 0.0002, 0.25], ["Bi", "4e", 0, 0.6272, 0.25]]}}, "run_times": {"relaxation_and_ground_state": ["The learned potential PET-OMat, first guess at the structure, which DFT may not use (12 atoms): 9 s on 4 vCPUs (AMD EPYC).", "Our DFT code, r²SCAN single point (12 atoms, 36 k-points, spin-polarised): 62 s on 4 vCPUs (Intel Xeon).", "Our DFT code, r²SCAN single point, 16 runs: from 11 s (12 atoms, 175 k-points, light settings) to 13 min (48 atoms, 96 k-points, spin-polarised) on 16 vCPUs (Intel Xeon), summing to 41 min.", "Our DFT code, r²SCAN relaxation, 5 runs (spin-polarised): from 60 s (12 atoms, 120 k-points, 7 steps) to 9.6 min (48 atoms, 36 k-points, 6 steps) on 16 vCPUs, summing to 18 min.", "Our DFT code, r²SCAN single point, 4 runs (spin-polarised, light settings): from 91 s (12 atoms, 175 k-points) to 7.5 min (24 atoms, 90 k-points) on 16 vCPUs (Intel Xeon), summing to 15 min.", "Our DFT code, r²SCAN single point, 2 runs (48 atoms, 70 k-points, spin-polarised): 48 to 94 min each on 32 vCPUs (Intel Xeon).", "Our DFT code, r²SCAN relaxation (48 atoms, 36 k-points, spin-polarised, 6 steps): 3.8 h on 32 vCPUs (Intel Xeon).", "Our DFT code, r²SCAN single point with band energies, 3 runs (12 atoms, 384 k-points, spin-polarised): from 81 s (bands at 20 k-points) to 2.5 min (bands at 209 k-points) on 16 vCPUs (Intel Xeon), summing to 6.1 min.", "Our DFT code, r²SCAN single point with density of states (12 atoms, 75 k-points, 600-point k-mesh for the density of states, spin-polarised): 42 s on 16 vCPUs (Intel Xeon).", "Our DFT code, r²SCAN+SOC single point with density of states (12 atoms, 75 k-points, 600-point k-mesh for the density of states): 4.9 min on 16 vCPUs (Intel Xeon).", "Together these used 221 vCPU-hours."]}}